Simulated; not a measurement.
{"formula": "Ag2Te2O7", "space_group": "Imma", "property": "lattice thermal conductivity", "of": {"temperature_K": 300}, "method": {"name": "harmonic phonons by finite displacements in r²SCAN", "program": "Our DFT code for the forces and phonopy 4.13 for the interpolation, with our own scripts for the force constants and sums", "known_error": "In our tests of r²SCAN, 11 of 136 crystals with a measured structure had an imaginary mode, and in 7 crystals whose lowest mode was at 20i to 73i cm⁻¹, VASP's lay within 9 cm⁻¹ of it."}, "notes": ["The electrons are smeared by 0.15 eV, which weakens any anomaly that comes from the Fermi surface.", "In a metal an imaginary mode can depend on the functional: in our test on a compound without moments, one of about 70i cm⁻¹ in r²SCAN was a real 75 in PBEsol.", "The k-points can move a metal's low modes far: in our tests a denser mesh raised one by half in one metal, and made a large imaginary one real in another.", "The values leave out spin–orbit coupling.", "The remaining notes are on the crystal's structure and ground state.", "r²SCAN puts Cu's and Ag's filled d levels too high, so such a compound's gap is typically 0.8 to 1.5 eV too narrow, and can close."], "caution": "Some of these results are doubtful; see the notes after them.", "values": {"conductivity_W_per_m_K": null}, "structure": {"cell": {"a": 7.299, "b": 10.229, "c": 7.578}, "sites": [["Ag", "4a", 0, 0, 0], ["Ag", "4c", 0.25, 0.25, 0.25], ["Te", "4b", 0, 0, 0.5], ["Te", "4d", 0.25, 0.25, 0.75], ["O", "4e", 0, 0.25, 0.8394], ["O", "8h", 0, 0.0837, 0.2826], ["O", "16j", 0.2023, 0.1205, 0.5731]], "relaxed_in": "r²SCAN", "starting_structure": "a calculated one from the Materials Project"}, "ground_state": {"method": "r²SCAN", "program": "our DFT code", "energy_above_hull_meV_per_atom": 0, "magnetic_order": "none"}, "notes_on_the_results": {"notes": ["No conductivity was calculated, since the Boltzmann equation needs every phonon to be real.", "There are imaginary modes at 1 of the 5 wavevectors that were calculated. The lowest calculated mode is 52i cm⁻¹ at Γ. It has 100% of its kinetic energy on O. O moves furthest. So the crystal, as calculated, would distort at 0 K, unless zero-point motion prevents it. Heat can make such a structure stable, which harmonic phonons can't show.", "The remaining notes are on the crystal's structure and ground state.", "Spin–orbit coupling takes the ground state's density of states at the Fermi level from 0.09 to 0.04 per eV per atom."]}, "run_times": {"this_property": ["Our DFT code, r²SCAN single point, 171 runs: from 12 s (22 atoms, 192 k-points) to 2.8 min (44 atoms, 192 k-points) on 16 vCPUs (AMD EPYC), summing to 4.1 h.", "phonopy, phonon spectrum and thermal properties from given force constants (22 atoms): 2 s on 4 vCPUs (AMD EPYC).", "phonopy, phonon density of states from given force constants (22 atoms): 2 s on 4 vCPUs (AMD EPYC).", "Together these used 66 vCPU-hours."]}}